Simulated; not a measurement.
{"formula": "Na3MoO4Cl", "space_group": "P4/nmm", "property": "formation and cohesive energy", "units": {"formation energy": "eV per atom", "cohesive energy": "eV per atom"}, "notes": ["The measured volume is a single paper's, mostly at room temperature, and other papers' can differ from it by 1 or 2%.", "These energies are for 0 K, without zero-point motion, and without spin–orbit coupling unless their method names it.", "The starting structure is a measured one from the Crystallography Open Database, with 18 atoms in the primitive cell.", "The ground states with a U are in PBE+U (U = 4.38 eV on Mo).", "A method without structure_from relaxed the crystal itself. Its time sums all of its runs on this crystal, with any search of magnetic orders. A method with structure_from starts from that ground state, whose runs its time leaves out, and so does one with relaxed_again_from, which then relaxes the crystal by its own method. Runs on elements and free atoms, which many crystals share, are mostly left out too. Machines differ, so like runs' times can differ severalfold. K-points are counted before symmetry."], "calculated": {"the local density approximation": [{"method": "LDA", "program": "our DFT code", "notes": ["Its PAW files were made for PBE, and in tests two programs' LDA formation energies typically differed by 0.01 eV per atom, and by 0.02 in oxides."], "values": {"formation energy": -2.21}, "volume_above_measured_percent": -7.5, "vCPU_hours": 0.049, "longest_run": "Our DFT code, LDA single point with band energies (18 atoms, 48 k-points, bands at 44 k-points): 9 s on 4 vCPUs (AMD EPYC)"}], "GGAs": [{"method": "BLYP", "program": "our DFT code", "values": {"formation energy": -2.194}, "volume_above_measured_percent": 6.2, "vCPU_hours": 0.05, "longest_run": "Our DFT code, BLYP single point (18 atoms, 45 k-points, spin-polarised): 10 s on 4 vCPUs (AMD EPYC)"}, {"method": "PBE", "program": "VASP 6.6.1", "values": {"formation energy": -2.042}, "volume_above_measured_percent": 3.8}, {"method": "PBE", "program": "our DFT code", "values": {"formation energy": -2.042}, "volume_above_measured_percent": 3.8, "vCPU_hours": 0.046, "longest_run": "Our DFT code, PBE relaxation (18 atoms, 45 k-points, 6 steps): 9 s on 4 vCPUs (AMD EPYC)"}, {"method": "PBEsol", "program": "our DFT code", "values": {"formation energy": -2.035}, "volume_above_measured_percent": -0.8, "vCPU_hours": 0.044, "longest_run": "Our DFT code, PBEsol relaxation (18 atoms, 45 k-points, 6 steps): 9 s on 4 vCPUs (AMD EPYC)"}, {"method": "PBEsol", "program": "VASP 6.6.1", "values": {"formation energy": -2.037}, "volume_above_measured_percent": -0.5}, {"method": "revPBE", "program": "our DFT code", "values": {"formation energy": -1.966}, "volume_above_measured_percent": 10.1, "vCPU_hours": 0.047, "longest_run": "Our DFT code, revPBE single point with band energies (18 atoms, 36 k-points, bands at 39 k-points): 10 s on 4 vCPUs (AMD EPYC)"}, {"method": "RPBE", "program": "our DFT code", "values": {"formation energy": -1.974}, "volume_above_measured_percent": 11.0, "vCPU_hours": 0.047, "longest_run": "Our DFT code, RPBE single point with band energies (18 atoms, 36 k-points, bands at 39 k-points): 10 s on 4 vCPUs (AMD EPYC)"}], "GGAs with dispersion forces": [{"method": "BEEF-vdW", "program": "VASP 6.6.1", "values": {"formation energy": -2.111}, "volume_above_measured_percent": 4.5}, {"method": "optB86b-vdW", "program": "VASP 6.6.1", "values": {"formation energy": -2.157}, "volume_above_measured_percent": -0.4}, {"method": "optB88-vdW", "program": "VASP 6.6.1", "values": {"formation energy": -2.244}, "volume_above_measured_percent": -0.7}, {"method": "PBE+D3", "program": "our DFT code", "values": {"formation energy": -2.077}, "volume_above_measured_percent": -1.1, "vCPU_hours": 0.043, "longest_run": "Our DFT code, PBE+D3 single point (18 atoms, 45 k-points, spin-polarised): 9 s on 4 vCPUs (AMD EPYC)"}, {"method": "rev-vdW-DF2", "program": "VASP 6.6.1", "values": {"formation energy": -2.142}, "volume_above_measured_percent": -0.1}, {"method": "revPBE+D3", "program": "our DFT code", "caution": "Some of these results are doubtful; see the notes after them.", "values": {"formation energy": -2.028}, "volume_above_measured_percent": -0.2, "vCPU_hours": 0.049, "longest_run": "Our DFT code, revPBE+D3 single point (18 atoms, 45 k-points, spin-polarised): 10 s on 4 vCPUs (AMD EPYC)", "notes_on_the_results": {"notes": ["D3's coefficients change steeply with this crystal's size, which may have given it a false cell, energy, modulus or magnetic order."]}}, {"method": "rVV10", "program": "VASP 6.6.1", "values": {"formation energy": -2.188}, "volume_above_measured_percent": -0.8}, {"method": "vdW-DF-cx", "program": "VASP 6.6.1", "values": {"formation energy": -2.09}, "volume_above_measured_percent": 1.5}, {"method": "vdW-DF2", "program": "VASP 6.6.1", "values": {"formation energy": -2.355}, "volume_above_measured_percent": 2.9}, {"method": "vdW-DF3-opt2", "program": "VASP 6.6.1", "values": {"formation energy": -2.162}, "volume_above_measured_percent": -1.3}], "meta-GGAs": [{"method": "LAK", "program": "VASP 6.6.1", "values": {"formation energy": -2.3}, "volume_above_measured_percent": -4.1}, {"method": "MS2", "program": "VASP 6.6.1", "values": {"formation energy": -2.06}, "volume_above_measured_percent": -1.8}, {"method": "revTPSS", "program": "VASP 6.6.1", "notes": ["In our tests this functional took one or more elements, which it isn't run on, to energies that seem too low by over 0.1 eV per atom. A compound could do the same."], "values": {"formation energy": -1.989}, "volume_above_measured_percent": 2.2}, {"method": "r²SCAN", "program": "our DFT code", "values": {"formation energy": -2.206, "cohesive energy": 4.6}, "volume_above_measured_percent": -1.7, "vCPU_hours": 0.079, "longest_run": "Our DFT code, r²SCAN single point (18 atoms, 45 k-points, spin-polarised): 10 s on 4 vCPUs (AMD EPYC)"}, {"method": "r²SCAN", "program": "VASP 6.6.1", "values": {"formation energy": -2.221, "cohesive energy": 4.59}, "volume_above_measured_percent": -2.4}, {"method": "r²SCAN", "program": "ABINIT 10.8.3", "notes": ["With this program's PAW files, the formation energies of some oxides, nitrides and fluorides lay 0.04 to 0.07 eV per atom from another program's in tests."], "values": {"formation energy": -2.195}, "volume_above_measured_percent": -1.0}, {"method": "r²SCAN+D3", "program": "our DFT code", "values": {"formation energy": -2.229}, "volume_above_measured_percent": -3.8, "vCPU_hours": 0.066, "longest_run": "Our DFT code, r²SCAN+D3 single point (18 atoms, 45 k-points, spin-polarised): 11 s on 4 vCPUs (AMD EPYC)"}, {"method": "r²SCAN+D4", "program": "our DFT code", "values": {"formation energy": -2.228}, "volume_above_measured_percent": -2.7, "vCPU_hours": 0.11, "longest_run": "Our DFT code, r²SCAN+D4 single point with band energies (18 atoms, 45 k-points, bands at 44 k-points): 14 s on 16 vCPUs (Intel Xeon)"}, {"method": "r²SCAN+rVV10", "program": "our DFT code", "values": {"formation energy": -2.226, "cohesive energy": 4.68}, "volume_above_measured_percent": -3.6, "vCPU_hours": 0.12, "longest_run": "Our DFT code, r²SCAN+rVV10 single point (18 atoms, 45 k-points, spin-polarised): 12 s on 4 vCPUs (AMD EPYC)"}, {"method": "SCAN", "program": "VASP 6.6.1", "values": {"formation energy": -2.227}, "volume_above_measured_percent": -3.8}], "functionals with a Hubbard U": [{"method": "PBE+U", "program": "our DFT code", "is_fitted_to_such_measurements": true, "notes": ["The reference energies of O₂, F₂, Cl₂ and each metal with a U, and most values of U, were fitted to measured formation enthalpies, which may have included this crystal's."], "values": {"formation energy": -2.117}, "volume_above_measured_percent": 3.8, "vCPU_hours": 0.06, "longest_run": "Our DFT code, PBE+U single point with band energies (18 atoms, 175 k-points, bands at 39 k-points): 12 s on 4 vCPUs (AMD EPYC)"}], "hybrid functionals": [{"method": "B3LYP", "program": "our DFT code", "values": {"formation energy": -2.232}, "volume_above_measured_percent": 2.3, "vCPU_hours": 0.69, "longest_run": "Our DFT code, B3LYP relaxation (18 atoms, 3×3×3 k-mesh, 6 steps): 1.9 min on 16 vCPUs (Intel Xeon)"}, {"method": "HSE06", "program": "our DFT code", "values": {"formation energy": -2.05}, "volume_above_measured_percent": 0.5, "vCPU_hours": 0.33, "longest_run": "Our DFT code, HSE06 relaxation (18 atoms, 3×3×3 k-mesh, 6 steps): 39 s on 16 vCPUs (Intel Xeon)"}, {"method": "HSE06", "program": "VASP 6.6.1", "values": {"formation energy": -2.051}, "volume_above_measured_percent": 0.8}, {"method": "HSE06+D3", "program": "our DFT code", "values": {"formation energy": -2.079}, "volume_above_measured_percent": -5.0, "vCPU_hours": 0.31, "longest_run": "Our DFT code, HSE06+D3 relaxation (18 atoms, 3×3×3 k-mesh, 5 steps): 29 s on 16 vCPUs (AMD EPYC)"}, {"method": "HSEsol", "program": "our DFT code", "values": {"formation energy": -2.063}, "volume_above_measured_percent": -2.7, "vCPU_hours": 0.59, "longest_run": "Our DFT code, HSEsol relaxation (18 atoms, 3×3×3 k-mesh, 4 steps): 92 s on 16 vCPUs (Intel Xeon)"}, {"method": "PBE0", "program": "our DFT code", "values": {"formation energy": -2.061}, "volume_above_measured_percent": 0.4, "vCPU_hours": 0.43, "longest_run": "Our DFT code, PBE0 relaxation (18 atoms, 3×3×3 k-mesh, 6 steps): 58 s on 16 vCPUs (Intel Xeon)"}, {"method": "r²SCAN0", "program": "our DFT code", "values": {"formation energy": -2.173}, "volume_above_measured_percent": -3.0, "vCPU_hours": 0.36, "longest_run": "Our DFT code, r²SCAN0 relaxation (18 atoms, 3×3×3 k-mesh, 5 steps): 34 s on 16 vCPUs (AMD EPYC)"}, {"method": "r²SCANh", "program": "our DFT code", "values": {"formation energy": -2.193}, "volume_above_measured_percent": -2.2, "vCPU_hours": 0.39, "longest_run": "Our DFT code, r²SCANh relaxation (18 atoms, 3×3×3 k-mesh, 5 steps): 35 s on 16 vCPUs (Intel Xeon)"}]}, "without_a_value": [{"methods": ["AM05 in VASP"], "why": "It ran, and gave no value of this that we count. Its report says: Elemental O couldn't be calculated in AM05, so there is no formation energy."}, {"methods": ["r²SCAN-L in VASP"], "why": "Our set-up doesn't run it."}, {"methods": ["OFR2 in VASP"], "why": "Our set-up doesn't run it."}]}